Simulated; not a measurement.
{"formula": "KNa2FeO3", "space_group": "Pnma", "property": "band gap", "method": {"name": "HSE06, without phonons or spin–orbit coupling", "program": "dft", "known_error": "In our tests on 44 magnetic insulators of 3d metals, HSE06 missed the measured gap, mostly an edge of absorption, by 0.7 eV on average, and was usually too wide."}, "notes": ["Excitations within a partly filled d shell can absorb light far below this gap.", "Coordinates of k are in the reciprocal axes of the conventional cell.", "The remaining notes are on the crystal's structure and ground state.", "r²SCAN+U can choose the wrong magnetic order, or give one to a crystal that really has none."], "structure": {"cell": {"a": 6.525, "b": 6.216, "c": 10.149}, "sites": [["K", "4c", 0.1616, 0.25, 0.4649], ["Na", "8d", 0.0104, 0.0088, 0.7691], ["Fe", "4c", 0.1691, 0.25, 0.0106], ["O", "4a", 0, 0, 0], ["O", "4c", 0.282, 0.25, 0.1785], ["O", "4c", 0.3361, 0.25, 0.8624]], "relaxed_in": "r²SCAN+U (U = 2.5 eV on Fe)", "starting_structure": "a measured one from the Crystallography Open Database"}, "values": {"band_gap_eV": 4.11, "gap_type": "indirect", "valence_top_at": "zone-boundary point k = (0, 0.5, 0)", "conduction_bottom_at": "Γ", "least_direct_gap_eV": 4.19, "least_direct_gap_at": "Γ", "sizes_of_the_largest_moments_within_atomic_spheres_μB": {"Fe": 3.7, "O": 0.21}}, "ground_state": {"method": "r²SCAN+U", "program": "dft", "energy_above_hull_meV_per_atom": 0, "band_gap_eV": 3.17, "magnetic_order": "antiferromagnetic"}, "run_times": {"this_property": ["HSE06 single point with band energies (28 atoms, 18 k-points, bands at 8 k-points, spin-polarised): 2.2 min on 16 vCPUs (AMD EPYC)."]}}